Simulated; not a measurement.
{"series": "elimination from an adsorbed fragment, as the face changes (reaction: GeCl₃* + H* → GeCl₂* + HCl(g); crystal: Si; cover of the other sites: H; site's atoms: Ge and Ge)", "what_changes": "the face", "about": "These values are gathered from the members' own records, and the series may have further members that aren't given here. A pair of members is compared in the methods that have both. The methods disagree on it if two put it in opposite orders, each by more than any stated margin, and it's otherwise too close to tell if one is within that margin. Signs are counted likewise. A percentage is null where the mean size is within the margin. Agreement between methods doesn't show that they're right.", "quantities": [{"quantity": "the largest rise on the whole way from the reactants to the products, any desorption included, in eV", "methods_and_checks": [{"for": ["(001)-2×1, at the two atoms of one dimer (Ge–GeCl₃ and Ge–H)"], "about": "Plane-wave PAW DFT on slabs in VASP 6.6.1, with no zero-point terms. A learned potential proposed the structures, r²SCAN+rVV10 converged them, and any other method is a single point on those. This sort of step hasn't been checked against measurements. Where 17 of our saddles' energies from the gas were set against experiments, mostly for small molecules on silicon and metals, r²SCAN+rVV10 was off by 0.38 eV on average (70% of their mean size), and too low in 16. On the same structures the error was 0.30 eV (55%) in rev-vdW-DF2, 0.28 eV (51%) in RPBE. These checks, and any counts of repeated searches, are from calculations in our DFT code, another code. On our DFT code's structures for 81 cases, VASP's barriers and energies differed from that code's by a mean 0.016 eV in r²SCAN+rVV10 (1.4% of their mean size), by 0.009 eV or less in HSE06-D3(BJ) and RPBE (under 1%), and by 0.031 eV in rev-vdW-DF2 (3%). In the 38 quickest of 64 cases that were repeated whole, r²SCAN+rVV10's values differed by a median 0.013 eV (1%). But three of those searches ended with another path or site, and had values up to fourfold, or 1.5 eV, apart. RPBE has no dispersion term, so can put a state that dispersion binds, as it does a large adsorbed molecule, far too high. The methods' agreement is therefore also counted without it."}, {"for": ["(110), at two bonded surface atoms (Ge–GeCl₃ and Ge–H)"], "about": "Plane-wave PAW DFT on slabs in VASP 6.6.1, with no zero-point terms. A learned potential proposed the structures, r²SCAN+rVV10 converged them, and any other method is a single point on those. This sort of step hasn't been checked against measurements. Where 17 of our saddles' energies from the gas were set against experiments, mostly for small molecules on silicon and metals, r²SCAN+rVV10 was off by 0.38 eV on average (70% of their mean size), and too low in 16. On the same structures the error was 0.30 eV (55%) in rev-vdW-DF2, 0.28 eV (51%) in RPBE. These checks, and any counts of repeated searches, are from calculations in our DFT code, another code. On our DFT code's structures for 81 cases, VASP's barriers and energies differed from that code's by a mean 0.016 eV in r²SCAN+rVV10 (1.4% of their mean size), by 0.009 eV or less in HSE06-D3(BJ) and RPBE (under 1%), and by 0.031 eV in rev-vdW-DF2 (3%). In the 38 quickest of 64 cases that were repeated whole, r²SCAN+rVV10's values differed by a median 0.013 eV (1%). But three of those searches ended with another path or site, and had values up to fourfold, or 1.5 eV, apart. RPBE has no dispersion term, so can put a state that dispersion binds, as it does a large adsorbed molecule, far too high. The methods' agreement is therefore also counted without it. A value “on a cluster” is a hybrid's on the slab, corrected to the named method on a cluster that is cut from it, and so isn't independent of that hybrid's."}], "members": [{"member": "(001)-2×1, at the two atoms of one dimer (Ge–GeCl₃ and Ge–H)", "note": "Its own record lists a doubt. One of its bonds parts where no saddle was located, so its value may be too low. Its saddle is very loose, or another motion's.", "r²SCAN+rVV10": 2.6, "HSE06-D3(BJ)": 2.59, "rev-vdW-DF2": 2.09, "RPBE": 1.96}, {"member": "(110), at two bonded surface atoms (Ge–GeCl₃ and Ge–H)", "note": "Its own record lists a doubt.", "r²SCAN+rVV10": 2.06, "CCSD(T) on a cluster": 2.19, "HSE06-D3(BJ)": 2.08, "rev-vdW-DF2": 1.9, "RPBE": 1.52, "ωB97M-V on a cluster": 2.24}], "agreement": {"margin": 0.03, "all methods but RPBE and CCSD(T) on a cluster and ωB97M-V on a cluster": {"on_each_member's_sign": {"agree": 2, "disagree": 0}, "on_each_pair's_order": {"agree": 1, "disagree": 0}}, "all methods": {"on_each_member's_sign": {"agree": 2, "disagree": 0}, "on_each_pair's_order": {"agree": 1, "disagree": 0}}, "HSE06-D3(BJ) against r²SCAN+rVV10": {"on_each_member's_sign": {"agree": 2, "disagree": 0}, "on_each_pair's_order": {"agree": 1, "disagree": 0}, "mean_difference": 0.005, "mean_absolute_difference_as_percent_of_the_mean_size": 0.6, "mean_absolute_difference_in_changes_between_members_as_percent_of_their_mean_size": 5.6}, "rev-vdW-DF2 against r²SCAN+rVV10": {"on_each_member's_sign": {"agree": 2, "disagree": 0}, "on_each_pair's_order": {"agree": 1, "disagree": 0}, "mean_difference": -0.335, "mean_absolute_difference_as_percent_of_the_mean_size": 14.4, "mean_absolute_difference_in_changes_between_members_as_percent_of_their_mean_size": 64.8}, "RPBE against r²SCAN+rVV10": {"on_each_member's_sign": {"agree": 2, "disagree": 0}, "on_each_pair's_order": {"agree": 1, "disagree": 0}, "mean_difference": -0.59, "mean_absolute_difference_as_percent_of_the_mean_size": 25.3, "mean_absolute_difference_in_changes_between_members_as_percent_of_their_mean_size": 18.5}}}]}